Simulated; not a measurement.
{"formula": "LiCr2TiSe6", "space_group": "P-3m1", "property": "vacancy", "of": {"defect": "Se vacancy", "site": ["Se", "2d", "1/3", "2/3", 0.0958], "charge": 0}, "method": {"name": "r²SCAN+rVV10 supercell, relaxed in a fixed cell", "program": "dft", "known_error": "In 25 pure metals the vacancy's energy was 0.3 eV from the measured one on average and up to 1.1 eV off; no alloy or metallic compound was checked, and of magnetic compounds only two oxides, whose O vacancies were 0.3 and 0.9 eV too high."}, "notes": ["It is in an antiferromagnetic supercell of 140 atoms that repeats every 9.5 Å.", "An element's sites are numbered in the order in which the structure lists them.", "The remaining notes are on the crystal's structure and ground state.", "Without a U, r²SCAN+rVV10 can turn an insulating sulfide or selenide with moments into a metal, as r²SCAN did GaV₄S₈ in our tests, though most such metals had no gap in HSE06 either.", "r²SCAN+rVV10 can give a metal moments that are too large, or that the real one lacks, and can choose the wrong order."], "caution": "Some of these results are doubtful; see the notes after them.", "values": {"formation_energy_with_its_atom_put_in_its_element_eV": 1.66, "the_same_with_no_atom_moved_eV": 2.12, "element_as": "trigonal Se (space group P3_121)", "change_of_net_moment_muB": 1.3}, "structure": {"cell": {"a": 3.583, "c": 17.958}, "sites": [["Li", "1a", 0, 0, 0], ["Cr", "2c", 0, 0, 0.1786], ["Ti", "1b", 0, 0, 0.5], ["Se", "2d", "1/3", "2/3", 0.0958], ["Se", "2d", "1/3", "2/3", 0.4165], ["Se", "2d", "1/3", "2/3", 0.7448]], "relaxed_in": "r²SCAN+rVV10", "starting_structure": "a calculated one, made by putting other elements into a structure from the Materials Project or the Crystallography Open Database and relaxing it with the learned potential PET-OMat"}, "ground_state": {"method": "r²SCAN+rVV10", "program": "dft", "energy_above_hull_meV_per_atom": 22, "magnetic_order": "antiferromagnetic", "kind_of_order_is_decided_in_this_method": false}, "notes_on_the_results": {"notes": ["Of the sites that DFT relaxed, the cheapest is Se1.", "Relaxing moves the nearest atoms: 3 Cr by 0.17 Å outwards; 3 Li by 0.19 Å outwards.", "A learned potential (PET-OMat) gave DFT its first guesses, and found no other low minimum by pushing the atoms around this vacancy. Also relaxed: Se3, 0.02 eV higher (its largest move is Cr's 0.21 Å); Se2, 0.29 eV higher (its largest move is Ti's 0.34 Å). Part of that comparison is only on the relaxation's coarser k-points.", "The crystal lies above a mixture that has elemental Se, so Se's chemical potential in it may be above the element's, which would raise the energy by as much.", "The remaining notes are on the crystal's structure and ground state.", "The crystal's relaxation moved far from the starting structure.", "The magnetic order is undecided, since the lowest states are too close to rank with confidence."]}, "run_times": {"this_property": ["Choice of a supercell: 2 s on 16 vCPUs (AMD EPYC).", "The learned potential PET-OMat, relaxations of a supercell with a vacancy (139 atoms, 3 defect positions): 53 s on 16 vCPUs (Intel Xeon).", "r²SCAN+rVV10 relaxation in a fixed cell, 5 runs (9 k-points, spin-polarised): from 5.1 min (140 atoms, 4 steps) to 9.0 min (139 atoms, 4 steps) on 16 vCPUs (AMD EPYC), summing to 35 min.", "r²SCAN+rVV10 single point, 7 runs (spin-polarised): from 27 s (20 atoms, 63 k-points) to 25 min (139 atoms, 75 k-points) on 16 vCPUs, summing to 54 min.", "Together these used 24 vCPU-hours.", "Its runs, timed or not, include those on the perfect crystal, but not any shared ones behind its element's energy."]}}